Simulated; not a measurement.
{"formula": "GaP", "space_group": "F-43m", "property": "the electronic and static permittivities, Born charges and optical vibrations at Γ", "method": {"name": "the dielectric response, starting from the crystal as relaxed in PBE", "program": "our DFT code", "run_in": "PBE", "as_run": ["Our DFT code calculated the response to a field and the vibrations at Γ by perturbation theory in PBE, for the relaxed crystal. The k-mesh may be coarse for the vibrations. It wasn't refined further, since a small error in their forces would change the static permittivity by under 4%."], "by_quantity": ["birefringence: PBE, of the electrons alone, at long wavelengths; in size", "refractive index: PBE, of the electrons alone, at long wavelengths"], "in_general": "Perturbation theory gives the electronic permittivity and, except in most magnets, the Born charges. Where it can't take the ground state's functional, another stands in. Harmonic vibrations give the ions' part. Against measurements, r²SCAN's electronic permittivity was typically 5% off (HSE06's 2%), at worst 31% high or 66% low, and the top frequency 3%. Across 120 crystals, r²SCAN's static permittivity was typically 4% off below 20, and 21% above. Our DFT code gives the electrons' response and force constants. A repeat uses VASP. Our own scripts take slopes where runs give only forces or Berry phases, impose symmetry and sum rules, find the modes, and apply Gonze and Lee's formulas."}, "notes": ["Our DFT code calculated the response to a field and the vibrations at Γ by perturbation theory in PBE, for the relaxed crystal. The k-mesh may be coarse for the vibrations. It wasn't refined further, since a small error in their forces would change the static permittivity by under 4%."], "values": {"electronic_permittivity": 10.63, "static_permittivity": 12.9, "refractive_index": 3.26, "birefringence": 0, "lowest_optical_vibration_at_Γ_in_cm⁻¹": 345, "highest_vibration_at_Γ_without_the_longitudinal_shift_in_cm⁻¹": 345, "highest_vibration_at_Γ_with_the_longitudinal_shift_in_cm⁻¹": 379}, "structure": {"cell": {"a": 5.506}, "sites": [["Ga", "4a", 0, 0, 0], ["P", "4c", 0.25, 0.25, 0.25]], "relaxed_in": "PBE", "starting_structure": "a measured one from the Crystallography Open Database"}, "notes_on_the_results": {"notes": ["Electronic permittivity ε∞, with the ions held: 10.63. Well below the gap and above the vibrations, the mean gives a refractive index of 3.260.", "Born charges in e, as means over directions: Ga +2.20, P −2.20.", "Static permittivity, with the ions free and the cell held: 12.9. The ions' part comes from the vibration at 345 cm⁻¹, whose kinetic energy is 69% P and 31% Ga.", "Optical vibrations at Γ, without the longitudinal shift, in cm⁻¹: 345* (×3). Those marked * are infrared-active. With the field that a long polar wave brings, the highest frequency in any direction is 379 cm⁻¹."]}, "run_times": {"this_calculation": ["Our DFT code, PBE DFPT Γ-point phonons, permittivity and Born charges with their ground state (2 atoms, 7×7×7 k-mesh, 10×10×10 non-uniform k-mesh for the field's response in a reduced basis): 39 s on 4 vCPUs (Intel Xeon)."]}}